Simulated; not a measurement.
{"formula": "ZnPd2AuO6", "space_group": "Cmmm", "property": "relaxed structure and formation energy", "method": {"name": "r²SCAN", "program": "our DFT code", "known_error": "On oxides and halides in our tests, it missed measured formation enthalpies by 0.07 eV per atom and volumes by 1% on average. Its competing phases and elements may have used any of our builds. Put on one zero, their energies agreed within 0.13 meV per atom in nine of ten, but about one magnetic run in fifty ended in another state."}, "notes": ["A learned potential took the relaxation's first steps, and DFT finished it. No distortion of lower symmetry was looked for, except any that an order of spins or orbitals brings, so the crystal may be unstable against one.", "The values with spin–orbit coupling rest on a further run, with no atom moved and the spins started along c. All the others leave it out. In our tests on six compounds, our DFT code and VASP differed by 0.01 eV per atom on average in the coupling's effect on the formation energy.", "The hull is built from a list of measured and predicted phases of these elements, in the same method. Most of those were relaxed by a learned potential and then loosely by DFT, which in a few left the potential's cell as it was.", "In our tests the cohesive energies of 22 transition metals missed by 0.4 eV per atom on average, and a compound carries its elements' errors in proportion.", "The states at the Fermi level are averaged over about 0.1 eV.", "A label such as O1 counts that element's sites, in the structure's order.", "The formation energy is relative to hcp Zn, fcc Pd (ferromagnetic in r²SCAN, unlike the real metal; the moments lower that metal by about 10 meV per Pd atom), fcc Au and O₂ molecules.", "Our list of phases has no other structure of this formula, so none was compared.", "Without a U, r²SCAN can turn an insulating oxide or halide with moments into a metal.", "r²SCAN can give a metal moments that are too large, or that the real one lacks, and can choose the wrong order."], "values": {"formation_energy_eV_per_atom": -0.635, "energy_above_hull_meV_per_atom": 34, "cohesive_energy_eV_per_atom": 3.65, "band_gap_eV": 0.0, "states_at_fermi_level_per_eV_per_atom": 0.12, "unenhanced_sommerfeld_coefficient_mJ_per_K2_per_mol_of_atoms": 0.28, "density_g_per_cm3": 8.31, "volume_Å3_per_atom": 11.41, "magnetic_order": "antiferromagnetic", "kind_of_order_is_decided_in_this_method": true, "net_moment_μB_per_formula_unit": 0.0, "formation_energy_with_spin_orbit_eV_per_atom": -0.647, "band_gap_with_spin_orbit_eV": 0.0, "states_at_fermi_level_with_spin_orbit_per_eV_per_atom": 0.13, "dimensions_of_bonding": 3, "is_polar": false, "nearest_neighbours_Å": {"Au–O": 1.96, "Pd–O": 2.03, "Zn–O": 2.19}, "neighbours": {"Zn": "8 O (4 at 2.19 and 4 at 2.42 Å) [distorted ZnO₈ cube]", "Pd": "6 O (2 at 2.03 and 4 at 2.04 Å) [PdO₆ octahedron, angles 74 to 106°]", "Au": "4 O at 1.96 Å [AuO₄ square, angles 82 to 98°]", "O1": "2 Pd at 2.03 Å and 2 Zn at 2.19 Å", "O2": "1 Au at 1.96 Å, 2 Pd at 2.04 Å and 1 Zn at 2.42 Å"}, "shortest_distances_of_other_pairs_Å": {"Zn–Zn": 3.25, "Pd–Pd": 3.25, "Au–Au": 3.25, "Zn–Pd": 3.46, "Pd–Au": 3.46, "Zn–Au": 3.53}, "lowest_mixture_of_other_formulas": [{"formula": "ZnPd3O6", "space_group": "Cmmm", "share_of_atoms": 0.625, "formation_energy_eV_per_atom": -0.772, "structure_is_by_analogy": true}, {"formula": "ZnAu2O4", "space_group": "C2/m", "share_of_atoms": 0.263, "formation_energy_eV_per_atom": -0.609, "structure_is_from": "our own calculations"}, {"formula": "PdAu2O4", "space_group": "P4/ncc", "share_of_atoms": 0.087, "formation_energy_eV_per_atom": -0.302, "structure_is_by_analogy": true}, {"formula": "O2", "space_group": "C2/m", "share_of_atoms": 0.025, "formation_energy_eV_per_atom": -0.028, "structure_is_from": "the Materials Project"}], "energy_above_that_mixture_meV_per_atom": 34}, "structure": {"cell": {"a": 7.051, "b": 9.952, "c": 3.253}, "sites": [["Zn", "2a", 0, 0, 0], ["Pd", "4f", 0.25, 0.25, 0.5], ["Au", "2b", 0.5, 0, 0], ["O", "4j", 0, 0.1481, 0.5], ["O", "8p", 0.2091, 0.3706, 0]], "relaxed_in": "r²SCAN", "before_relaxation": {"source": "a calculated one, made by putting other elements into a structure from the Materials Project or the Crystallography Open Database and relaxing it with the learned potential PET-OMat", "space_group": "Cmmm", "cell": {"a": 7.223, "b": 10.077, "c": 3.236}, "sites": [["Zn", "2a", 0, 0, 0], ["Pd", "4f", 0.25, 0.25, 0.5], ["Au", "2b", 0.5, 0, 0], ["O", "4j", 0, 0.1479, 0.5], ["O", "8p", 0.2087, 0.3708, 0]]}}, "notes_on_the_results": {"notes": ["Through its 8 O, Zn shares edges with 2 Zn, 8 Pd and 2 Au. Through its 6 O, Pd shares edges with 4 Zn and 2 Pd, and corners with 2 Pd (Pd–O–Pd 120°) and 4 Au. Through its 4 O, Au shares edges with 2 Zn, and corners with 8 Pd.", "Its electrons could fill whole bands, but these overlap the next by at least 1.12 eV."]}, "run_times": {"relaxation_and_ground_state": ["Our DFT code, r²SCAN single point, 9 runs: from 7 s (10 atoms, 168 k-points, light settings) to 26 s (20 atoms, 84 k-points, spin-polarised, light settings) on 4 vCPUs (AMD EPYC), summing to 2.5 min.", "Our DFT code, r²SCAN single point, 3 runs (20 atoms, spin-polarised): from 7 s (75 k-points, light settings) to 24 s (384 k-points) on 16 vCPUs (AMD EPYC), summing to 39 s.", "Our DFT code, r²SCAN relaxation, 3 runs (spin-polarised): from 18 s (10 atoms, 336 k-points, 7 steps) to 41 s (20 atoms, 384 k-points, 5 steps) on 16 vCPUs (AMD EPYC), summing to 80 s.", "Our DFT code, r²SCAN single point with band energies (20 atoms, 384 k-points, bands at 198 k-points, spin-polarised): 54 s on 16 vCPUs (AMD EPYC).", "Our DFT code, r²SCAN single point with density of states (20 atoms, 108 k-points, 864-point k-mesh for the density of states, spin-polarised): 29 s on 16 vCPUs (AMD EPYC).", "Our DFT code, r²SCAN+SOC single point with density of states (20 atoms, 108 k-points, 864-point k-mesh for the density of states): 92 s on 16 vCPUs (AMD EPYC).", "Together these used 88 vCPU-minutes."]}}